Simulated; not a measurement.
{"formula": "Tl2ZrI5Cl", "space_group": "I4mm", "property": "relaxed structure and formation energy", "method": {"name": "r²SCAN+rVV10", "program": "our DFT code"}, "notes": ["The values with spin–orbit coupling rest on a further run, with no atom moved. All the others leave it out. In our tests on six compounds, our DFT code and VASP differed by 0.01 eV per atom on average in the coupling's effect on the formation energy.", "The hull is built from a list of measured and predicted phases of these elements, in the same method. Most of those were relaxed by a learned potential and then loosely by DFT, which in a few left the potential's cell as it was.", "In our tests the cohesive energies of 22 transition metals missed by 0.4 eV per atom on average, and a compound carries its elements' errors in proportion.", "Without spin–orbit coupling, which lowers free atoms of Tl, Pb, Bi and Po, the cohesive energy is too high.", "A label such as I1 counts that element's sites, in the structure's order.", "Our list of phases has no other structure of this formula, so none was compared.", "The gap of a halide in r²SCAN+rVV10 is typically 25 to 35% too narrow, by our tests.", "With spin–orbit coupling a gap in r²SCAN+rVV10 is usually too narrow, so it needn't be nearer the real one than the gap without."], "caution": "Some of these results are doubtful; see the notes after them.", "values": {"formation_energy_eV_per_atom": -1.044, "energy_above_hull_meV_per_atom": 50, "cohesive_energy_eV_per_atom": 3.18, "band_gap_eV": 1.56, "gap_is_direct": false, "least_direct_gap_eV": 1.6, "density_g_per_cm3": 5.64, "volume_Å3_per_atom": 38.25, "magnetic_order": "none", "formation_energy_with_spin_orbit_eV_per_atom": -0.992, "band_gap_with_spin_orbit_eV": 1.38, "least_direct_gap_with_spin_orbit_eV": 1.38, "dimensions_of_bonding": 3, "is_polar": true, "nearest_neighbours_Å": {"Zr–Cl": 2.41, "Zr–I": 2.82, "Tl–I": 3.65}, "neighbours": {"Tl": "10 I (4 at 3.65, 2 at 4.07 and 4 at 4.13 Å)", "Zr": "1 Cl at 2.41 Å and 5 I (1 at 2.82 and 4 at 2.87 Å) [ZrClI₅ octahedron]", "I1": "1 Zr at 2.82 Å and 4 Tl at 4.07 Å", "I2": "1 Zr at 2.87 Å and 4 Tl (2 at 3.65 and 2 at 4.13 Å)", "Cl": "1 Zr at 2.41 Å"}, "shortest_distances_of_other_pairs_Å": {"Tl–Cl": 4.07}, "lowest_mixture_of_other_formulas": [{"formula": "Tl2ZrI6", "space_group": "P2_1/c", "share_of_atoms": 0.833, "formation_energy_eV_per_atom": -0.948, "structure_is_from": "Alexandria"}, {"formula": "Tl2ZrCl6", "space_group": "P2_1/c", "share_of_atoms": 0.167, "formation_energy_eV_per_atom": -1.823, "structure_is_from": "Alexandria"}], "energy_above_that_mixture_meV_per_atom": 50}, "structure": {"cell": {"a": 8.097, "c": 10.501}, "sites": [["Tl", "4b", 0, 0.5, 0], ["Zr", "2a", 0, 0, 0.2276], ["I", "2a", 0, 0, 0.9588], ["I", "8c", 0.2502, 0.2502, 0.216], ["Cl", "2a", 0, 0, 0.4576]], "relaxed_in": "r²SCAN+rVV10", "before_relaxation": {"source": "a calculated one from the Alexandria database", "space_group": "I4mm", "cell": {"a": 8.272, "c": 11.771}, "sites": [["Tl", "4b", 0, 0.5, 0], ["Zr", "2a", 0, 0, 0.172], ["I", "2a", 0, 0, 0.9278], ["I", "8c", 0.2481, 0.2481, 0.1664], ["Cl", "2a", 0, 0, 0.3778]]}}, "notes_on_the_results": {"notes": ["DFT reaches this structure both by itself and after a learned potential has taken the relaxation's first steps. No distortion of lower symmetry was looked for, except any that an order of spins or orbitals brings, so the crystal may be unstable against one.", "The crystal's relaxation moved far from the starting structure.", "Through its 10 I, Tl shares faces with 6 Tl and 2 Zr, edges with 2 Zr, and corners with 10 Tl. Through its 5 I and 1 Cl, Zr shares faces with 4 Tl, and edges with 4 Tl.", "The crystal's strongest bonds, judged by their lengths, formed layers before its relaxation, and now form a three-dimensional network. A bond that joins them, Tl–I, has shortened from 4.90 to 4.13 Å.", "The formation energy is relative to hcp Tl, ω-Zr (lower in r²SCAN+rVV10 than its usual form), solid I₂ and Cl₂ molecules.", "No moments survive from a start with parallel spins.", "The band gap is indirect, from the zone-boundary point k = (0.5, 0.5, 0) to Γ. The least direct gap lies at Γ. Here k is in the reciprocal axes of the conventional cell."], "on_the_method": {"known_error": "On compounds with a large volume per atom in our tests, it missed measured formation enthalpies by 0.06 eV per atom and volumes by 1.7% on average. Its competing phases and elements may have used any of our builds. Put on one zero, their energies agreed within 0.13 meV per atom in nine of ten, but about one magnetic run in fifty ended in another state."}}, "run_times": {"relaxation_and_ground_state": ["The learned potential PET-MAD, first guess at the structure, which DFT may not use (9 atoms): 15 s on 4 vCPUs (AMD EPYC).", "Our DFT code, r²SCAN+rVV10 single point, 3 runs (9 atoms): from 6 s (16 k-points) to 21 s (3×3×3 k-mesh, spin-polarised) on 4 vCPUs, summing to 47 s.", "Our DFT code, r²SCAN+rVV10 relaxation, 3 runs (9 atoms): from 15 s (16 k-points, 3 steps) to 24 s (16 k-points, 7 steps) on 4 vCPUs, summing to 56 s.", "Our DFT code, r²SCAN+rVV10 relaxation (9 atoms, 5×5×5 k-mesh, 3 steps): 7 s on 16 vCPUs (Intel Xeon).", "Our DFT code, r²SCAN+rVV10 single point with band energies, 4 runs (9 atoms, 3×3×3 k-mesh): from 15 s (bands at 5 k-points) to 19 s (bands at 30 k-points) on 4 vCPUs (Intel Xeon), summing to 66 s.", "Our DFT code, r²SCAN+rVV10+SOC single point with band energies, 2 runs (9 atoms, 16 k-points): 9 s (with a search for the band edges over many further k-points) and 14 s (bands at 9 k-points) on 16 vCPUs.", "Together these used 20 vCPU-minutes."]}}